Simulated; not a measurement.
{"formula": "NaMnInF6", "space_group": "P4_2nm", "property": "band gap", "method": {"name": "HSE06, without phonons or spin–orbit coupling", "program": "dft"}, "notes": ["Whether the gap is direct is judged in the zone of the magnetic cell, which is twice as large as the crystal's primitive cell and folds its bands.", "Excitations within a partly filled d shell can absorb light far below this gap.", "HSE06 with spin–orbit coupling isn't set up here for magnets.", "Spin–orbit coupling, which is left out, may change this gap.", "The remaining notes are on the crystal's structure and ground state.", "r²SCAN+U can choose the wrong magnetic order, or give one to a crystal that really has none."], "caution": "The crystal's structure or ground state is in some doubt; see the notes after the results.", "values": {"band_gap_eV": 4.22, "gap_type": "direct", "least_direct_gap_eV": 4.22, "band_gap_with_spin_orbit_eV": null, "sizes_of_the_largest_moments_within_atomic_spheres_μB": {"Mn": 4.28}}, "structure": {"cell": {"a": 4.98, "c": 10.022}, "sites": [["Na", "2a", 0, 0, 0], ["Mn", "2a", 0, 0, 0.3319], ["In", "2a", 0, 0, 0.6665], ["F", "4c", 0.1844, 0.1844, 0.5029], ["F", "4c", 0.2009, 0.2009, 0.8194], ["F", "4c", 0.2045, 0.2045, 0.1758]], "relaxed_in": "r²SCAN+U (U = 1.7 eV on Mn)", "starting_structure": "a calculated one from the Alexandria database"}, "ground_state": {"method": "r²SCAN+U", "program": "dft", "energy_above_hull_meV_per_atom": 0, "band_gap_eV": 3.1, "magnetic_order": "antiferromagnetic", "kind_of_order_is_decided_in_this_method": false}, "notes_on_the_results": {"notes": ["The remaining notes are on the crystal's structure and ground state.", "The magnetic order is undecided, since the lowest states are too close to rank with confidence.", "The gap depends on the order: in r²SCAN+U and on the same k-points, another state, with a net moment of 5.0 μB per formula unit, has a gap that is 0.23 eV narrower."], "on_the_method": {"known_error": "We have no test on such salts of divalent manganese, and in our tests on ten ionic halides without moments, to which it gave 4 to 6 eV, HSE06 was 1.1 to 2.6 eV narrower than the measured band gap."}}, "run_times": {"this_property": ["HSE06 single point with band energies (36 atoms, 12 k-points, bands at 5 k-points, spin-polarised): 3.0 min on 16 vCPUs (Intel Xeon)."]}}